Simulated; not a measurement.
{"formula": "Pd5Pt2Ga3", "space_group": "C2/m", "property": "plasma frequency and Fermi velocity", "method": {"name": "r²SCAN", "program": "The DFT code and BoltzTraP2 26.3.1", "known_error": "In our tests on 28 metals, its plasma frequencies missed the measured ones by 13% in the median and were mostly too high, most of all in the magnets Fe and FeSn, at 1.7 and 2.6 times the measured."}, "notes": ["BoltzTraP2 interpolated the bands from 1130 irreducible k-points. The sums over the Fermi surface are at 300 K, without spin–orbit coupling. The plasma frequency is Drude's, unscreened. All electrons are taken to have one mean free path λ, which isn't calculated. Correlations that make electrons heavier are left out."], "values": {"plasma_frequency_eV": 3.73, "rms_fermi_velocity_1e5_m_per_s": 5.33, "resistivity_times_mean_free_path_1e-16_ohm_m2": 20.3, "lowest_plasma_frequency_eV": 2.74, "highest_plasma_frequency_eV": 4.57, "resistivity_times_mean_free_path_along_best_axis_1e-16_ohm_m2": 14.7, "resistivity_times_mean_free_path_along_worst_axis_1e-16_ohm_m2": 32.8}, "structure": {"cell": {"a": 13.69, "b": 4.075, "c": 5.475, "beta": 105.16}, "sites": [["Pd", "2a", 0, 0, 0], ["Pd", "4i", 0.2056, 0, 0.6328], ["Pd", "4i", 0.419, 0, 0.642], ["Pt", "4i", 0.3746, 0, 0.1124], ["Ga", "2c", 0, 0, 0.5], ["Ga", "4i", 0.1927, 0, 0.1584]], "relaxed_in": "r²SCAN", "starting_structure": "a calculated one, made by putting other elements into a structure from the Materials Project or the Crystallography Open Database and relaxing it with the learned potential PET-OMat"}, "ground_state": {"method": "r²SCAN", "program": "dft", "energy_above_hull_meV_per_atom": 2, "magnetic_order": "none"}, "notes_on_the_results": {"notes": ["The plasma frequency is 4.57 eV normal to the bc plane, 3.66 along b and 2.74 along c, with a root mean square of 3.73. On their own k-mesh, these sums have 0.28 states per eV and atom at the Fermi level.", "The resistivity times λ is 14.7 × 10⁻¹⁶ Ω m² at 5° from the normal to the bc plane, 20.1 along b and 32.8 at 5° from c, with a harmonic mean of 20.3."]}, "run_times": {"this_property": ["r²SCAN single point with band energies, 6 runs (10 atoms, 315 k-points): from 12 s (bands at 152 k-points) to 25 s (bands at 320 k-points) on 16 vCPUs (AMD EPYC), summing to 1.9 min.", "BoltzTraP2, band interpolation and Boltzmann transport, 3 runs (10 atoms, 5 bands): from 6 s (152 irreducible k-points) to 9 s (1,130 irreducible k-points) on 4 vCPUs (AMD EPYC), summing to 21 s.", "Together these used 32 vCPU-minutes."]}}